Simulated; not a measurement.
{"formula": "Bi2O3", "space_group": "P2_1/c", "property": "point defect", "of": {"defect": "interstitial Bi"}, "method": {"name": "r²SCAN supercell at one k-point, searched from several starting structures in PBEsol, relaxed in VASP, given its energies by single points in our DFT code, corrected for its size, and set against HSE06's band edges", "program": "VASP 6.6.1 for the supercells' structures, with our DFT code for their energies, our DFT code for the band edges and the permittivity, and pydefect 0.10.1 for the correction", "known_error": "This sort of defect wasn't checked systematically, but donors' levels deeper than 0.1 eV were 0.4 eV from measured ones on average, and anion vacancies' 0.6 eV; formation energies were 0.5 eV off for Schottky and Frenkel pairs, nearly all in halides, and a like calculation of neutral oxygen vacancies was 0.8 eV off. All those tests but the oxygen vacancies' had VASP's energies for the supercells, and not our DFT code's. The cells weren't relaxed again in our DFT code, which would usually change the energies only slightly. A capture's relaxation and emission peak are more sensitive to that."}, "notes": ["Charges from +5 to +1 were calculated, in a supercell of 80 atoms whose images lie 11.9 Å apart. There, at one mean-value k-point, away from Γ, VASP relaxed 22 defect structures with PBEsol, and then, with r²SCAN, the best at each charge that the defect held. A relaxation stops, often at its first step in the second functional, once it is predicted to gain under 4 meV more in the first or 8 meV in the second, and that gain is counted. One that runs out of steps may have up to 50 meV left. The size correction (after Kumagai and Oba) uses a static permittivity of 22 to 86 by axis.", "The remaining notes are on the crystal's structure and ground state.", "With spin–orbit coupling a gap in r²SCAN is usually too narrow, so it needn't be nearer the real one than the gap without."], "caution": "Some of these results are doubtful; see the notes after them.", "structure": {"cell": {"a": 9.309, "b": 7.342, "c": 10.114, "beta": 102.54}, "sites": [["Bi", "4e", 0.073, 0.1275, 0.1643], ["Bi", "4e", 0.2103, 0.5943, 0.0732], ["Bi", "4e", 0.2909, 0.1152, 0.9335], ["Bi", "4e", 0.4149, 0.5958, 0.8189], ["O", "4e", 0.0712, 0.1324, 0.825], ["O", "4e", 0.2163, 0.5614, 0.5748], ["O", "4e", 0.2217, 0.0466, 0.3434], ["O", "4e", 0.2683, 0.1966, 0.6136], ["O", "4e", 0.3068, 0.6419, 0.2838], ["O", "4e", 0.4187, 0.6481, 0.0304]], "relaxed_in": "r²SCAN", "starting_structure": "a calculated one from the Materials Project"}, "values": {"host_band_gap_eV": 3.34, "stable_charges": [5, 3, 1], "further_charges_may_be_stable": true, "transition_levels": [{"charges": "+5/+3", "above_valence_band_eV": 0.58, "below_conduction_band_eV": 2.76}, {"charges": "+3/+1", "above_valence_band_eV": 1.76, "below_conduction_band_eV": 1.58}], "formation_energy_with_fermi_level_at_valence_band_top_eV": {"+5": -3.46, "+4": -2.12, "+3": -2.31, "+2": -0.48, "+1": 1.21}, "formation_energy_with_fermi_level_in_mid_gap_eV": 2.69, "growth_for_these_energies": {"favours_the_defect": "most", "chemical_potentials_from_elements_at_0_K_eV": {"Bi": 0.0}, "in_equilibrium_with": ["elemental Bi"]}, "opposite_growth": {"chemical_potentials_from_elements_at_0_K_eV": {"Bi": -1.53}, "in_equilibrium_with": ["O₂ gas at 1000 K and 1 bar"], "adds_to_formation_energy_eV": 1.54}, "capture_of_a_carrier": {"charge_before": 1, "captures": "hole", "zero_phonon_line_eV": 1.7, "relaxation_energy_eV": 0.68, "mean_phonon_energy_meV": 37, "huang_rhys_factor": 18.5, "classical_barrier_to_nonradiative_capture_eV": 0.37, "emission_peak_if_radiative_eV": 1.01, "emission_width_at_300_K_eV": 0.48}}, "ground_state": {"method": "r²SCAN", "program": "our DFT code", "energy_above_hull_meV_per_atom": 10, "magnetic_order": "none"}, "notes_on_the_results": {"notes": ["Aligned by the mean electrostatic potential, HSE06's valence-band top lies 0.45 eV below r²SCAN's, and its conduction-band bottom 0.18 eV above r²SCAN's, whose gap is 2.71 eV with the supercell's settings. These values leave out spin–orbit coupling, which narrows the ground state's gap by 0.24 eV. Unless it is said below, a deep level stays put while those edges move, so its depth changes by that edge's shift.", "The formation energies and levels are from single points in our DFT code with r²SCAN, at the same k-point, on the structures that VASP relaxed: the perfect cell's and the defect's at charges of +5, +4, +3, +2 and +1. The elements' energies are our DFT code's too, as the chemical potentials are. The structures, the spins, the orbitals that decide which states count, the band masses and the relaxation that follows a capture are VASP's. So are r²SCAN's own gap and band edges above, and the energy by which the perfect crystal traps a carrier, which therefore compares only roughly with the energies here.", "The level (+5/+3) takes more than one electron at once (negative U), and there the charge +4 lies 0.77 eV higher. The level (+3/+1) takes more than one electron at once, but there the charge +2 lies 0.07 eV higher, so near that a negative U isn't shown. It isn't known whether the defect can turn negative.", "At a charge of +3, it has 5 O at 2.13 to 2.58 Å, and one Bi atom has moved 0.8 Å away from it. At a charge of +1, it has 4 O at 2.24 to 2.67 Å, and 2 Bi atoms have moved 0.8 to 0.9 Å away from it. At a charge of +5, it has 3 O at 2.12 to 2.20 Å, and one O atom has moved 1.2 Å away from it.", "At a charge of +1 the defect can capture a hole from the valence-band top, which frees 1.70 eV. The atoms then move, by 5.9 amu^½ Å in mass-weighted distance, and give 0.68 eV to phonons, so the emission peaks at 1.01 eV. Of that relaxation, 0.25 eV is the correction for the cell's size, mostly for the ions' polarisation beyond it. The motion and its forces are only those within the cell. By the forces that set off that motion, the phonons' mean energy is 37 meV, and so the Huang–Rhys factor is 19. That makes the band 0.37 eV wide at half its height in the cold, and 0.48 eV at 300 K. The two states' parabolas cross 0.37 eV up, which is the classical barrier to capture without light. Any error in HSE06's gap passes into these energies. This capture is at the level (+2/+1), 1.70 eV above the valence-band top and 1.64 eV below the conduction-band bottom. That isn't among the levels above, since the state at a charge of +2 misses being stable by 0.07 eV where it comes nearest. In that state, with one unpaired electron and 55% of the atoms' spin on two Bi, it has 3 O at 2.17 to 2.42 Å, and one Bi atom has moved 1.0 Å away from it. Stiff modes rule the phonons' mean energy, so the Huang–Rhys factor is a lower bound. The hole is taken from its band's edge, though by this method it first traps itself in this crystal, by 0.30 eV, which would lower the zero-phonon line by as much. In our tests in GaN, this method's emission peaks were 0.15 to 0.9 eV too low.", "At a charge of +5 at least one starting structure didn't settle, or rearranged the whole cell, and is left out. At a charge of +5 the correction for the cell's size is 1.5 eV. It takes the charge as a point, and hasn't been tested here at so high a charge, so what rests on that state is less sure than usual. Not every starting structure settled in the search for a distortion that traps an electron at a charge of +5, so a lower state at a charge of +4 may have been missed.", "These further numbers aren't settled. At a charge of +4 the search for a trapped electron found one that is bound by 2.38 eV, but its level reached the gap's other edge, where this method can't follow it. With a calculated band mass of 0.98 free-electron masses, a hydrogen-like model would bind the electron at a charge of 0 by under 0.01 eV.", "No charge more negative than +1 was calculated. The defect may rearrange again to take more carriers, so which of those are stable isn't known.", "These numbers aren't settled, and are only for information. With the Fermi level at the valence-band top, the formation energy came out at 4.54 eV or less at a charge of 0. A bound isn't a run's energy, but that of the next charge with a weakly bound carrier added.", "O₂ is taken as no richer than at 1000 K and 1 bar, and all else is at 0 K. With the Fermi level less than 0.77 eV above the valence-band top its energy is below zero, so it would form until it had pushed the Fermi level back.", "The size correction reaches 1.5 eV, so the energy at a charge of +5 is less sure. Each charge's spin was chosen at a k-point that splits degenerate levels, and in PBEsol unless another came close there, so a higher one may be the true one. Only its likeliest places were calculated, so a lower one may have been missed. Only the nearest neighbours are listed, so longer bonds may be left out. In such a compound of Bi, HSE06's gap may be too wide as well as too narrow, and the levels' depths err with it. The edges' error also passes into the formation energies of charged states, and of those with a shallow or localised carrier.", "The remaining notes are on the crystal's structure and ground state.", "The crystal lies 10 meV per atom above another structure of this formula, a measured one (COD 1526458) in space group P2_1/c too but with its atoms arranged differently.", "The ground state's band edges weren't searched for again with spin–orbit coupling, so its gap with that may be too wide.", "Without spin–orbit coupling, a wide gap in r²SCAN of an oxide of Bi is typically within about 10% of the measured edge of absorption."]}, "run_times": {"this_property": ["Our DFT code, r²SCAN single point, 2 runs (40 atoms): 8 s (18 k-points) and 15 s (60 k-points) on 16 vCPUs (AMD EPYC).", "Our DFT code, HSE06 single point with band energies (40 atoms, 18 k-points, bands at 3 k-points): 5.5 min on 32 vCPUs (AMD EPYC).", "Our DFT code, r²SCAN single point with band energies (40 atoms, 36 k-points, bands at 4 k-points): 13 s on 16 vCPUs (AMD EPYC).", "Our DFT code, r²SCAN DFPT Γ-point phonons, permittivity and Born charges with their ground state (40 atoms, 24 k-points, further k-points of its own for the field's response): 4.1 min on 16 vCPUs (AMD EPYC).", "Our DFT code, r²SCAN DFPT Γ-point phonons with their ground state (40 atoms, 90 k-points): 15 min on 16 vCPUs (AMD EPYC).", "pydefect, finite-size charge corrections, 41 runs: 2 to 6 s each on 4 vCPUs, summing to 1.9 min.", "Our DFT code, r²SCAN single point, 6 runs (1 k-point): from 35 s (81 atoms, charged cell) to 91 s (81 atoms, spin-polarised, charged cell) on 4 vCPUs (Intel Xeon), summing to 6.7 min.", "Its runs, timed or not, include those on the perfect crystal, and any on an element, but not those behind its hull of competing phases."]}}